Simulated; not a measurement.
{"formula": "Sr3CaSe4", "space_group": "P4/mmm", "property": "refractive index and optical absorption", "method": {"name": "r²SCAN+rVV10 by independent particles, moved to HSE06's gap, without excitons, local fields, phonons or spin–orbit coupling", "program": "dft", "known_error": "In our tests on 54 crystals with direct gaps over 1.2 eV, it missed the refractive index measured below the gap by 3% on average, while Abbe numbers were about a quarter too high, and absorption near the edge was often only half the measured."}, "notes": ["The onsets share the error of HSE06's gap. In our tests on 150 semiconductors to which it gave 1 to 4 eV, HSE06 missed the measured gap by 0.3 eV on average, and was up to about 1 eV too narrow in ionic ones.", "The remaining notes are on the crystal's structure and ground state.", "The gap in r²SCAN+rVV10 is typically 20 to 30% too narrow, by our tests."], "caution": "Some of these results are doubtful; see the notes after them.", "structure": {"cell": {"a": 4.364, "c": 12.317}, "sites": [["Sr", "1a", 0, 0, 0], ["Sr", "2h", 0.5, 0.5, 0.2532], ["Ca", "1b", 0, 0, 0.5], ["Se", "1c", 0.5, 0.5, 0], ["Se", "1d", 0.5, 0.5, 0.5], ["Se", "2g", 0, 0, 0.2561]], "relaxed_in": "r²SCAN+rVV10", "starting_structure": "a calculated one from the Open Quantum Materials Database"}, "values": {"refractive_index_at_long_wavelengths": 2.19, "electronic_permittivity": 4.81, "refractive_index_at_589_nm": 2.3, "birefringence_at_long_wavelengths": 0.002, "birefringence_at_589_nm": 0.002, "abbe_number": 15, "onset_of_direct_absorption_at_1_per_μm_eV": 3.63, "onset_above_band_gap_eV": 0.61, "onset_of_direct_absorption_at_10_per_μm_eV": 3.82, "direct_absorption_at_589_nm_per_μm": 0, "efficiency_of_an_ideal_solar_cell_0.5_μm_thick_by_direct_absorption_percent": 0.8}, "ground_state": {"method": "r²SCAN+rVV10", "program": "dft", "energy_above_hull_meV_per_atom": 16, "magnetic_order": "none"}, "notes_on_the_results": {"notes": ["Every transition is moved up by 0.48 eV, which makes the least direct gap 3.02 eV, as in HSE06. That is also its band gap.", "The transition across r²SCAN+rVV10's least direct gap, at Γ, is weak: its Kane energy 2|p|²/m is 0.02 eV, as a mean over polarisations (0.03 across c and 0.00 along c). That is summed over the 3 transitions within about 0.03 eV of the lowest. The first transition at that point whose mean Kane energy is 1 eV or more lies 0.70 eV higher.", "Direct absorption that is under 1 per μm, but can still matter in a thick piece, begins at the least direct gap of 3.02 eV.", "The polarisations' onsets lie close together: their spread, from where one reaches 1 per μm to where all do, is 0.05 eV.", "Up to 10 eV, the mean ε₂, smoothed by 0.1 eV, has peaks of 7.2 at 6.6 eV and 6.9 at 7.6 eV.", "Sunlight (AM1.5G) offers 1.7 mA/cm² above the band gap of 3.02 eV, of which a film 500 nm thick on a mirror, with no reflection at its front, absorbs 0.3. With only the radiative loss of a perfect absorber with that gap, a film's efficiency would be 0.8%.", "Spin–orbit coupling, which is left out, narrows the least direct gap by 0.14 eV, and may move the onsets by as much."]}, "run_times": {"this_property": ["HSE06 single point with band energies (8 atoms, 36 k-points, bands at 1 k-point): 8 s on 16 vCPUs (AMD EPYC).", "r²SCAN+rVV10 single point with independent-particle optics (8 atoms, 100 k-points, 50-point k-mesh for the optics, 114 bands, k·p interpolation between the k-points): 71 s on 4 vCPUs (AMD EPYC).", "r²SCAN+rVV10 single point with independent-particle optics (8 atoms, 100 k-points, 1 k-point for the optics, 38 empty bands): 18 s on 4 vCPUs (AMD EPYC).", "Together these used 8.1 vCPU-minutes."]}}